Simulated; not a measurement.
{"formula": "K2Fe4Cm2O11", "space_group": "Cmmm", "property": "orbital make-up of the electronic states", "method": {"name": "r²SCAN+U (U = 2.5 eV on Fe), with Löwdin's projections of the states", "program": "our DFT code", "known_error": "In our tests on eleven compounds of Cr to Ni, VASP's U, which acts on other orbitals than our DFT code's, gave the d states 1 to 9 points more of the valence edge, in one made the lowest empty state another band's, and moved the d states' centre up by up to 0.4 eV and the anion's p down by up to 0.6 in the five where those were compared, while another choice of orbitals often changes a share by 10 to 60% of itself."}, "notes": ["Our DFT code projects the states on free atoms' orbitals, made orthogonal by Löwdin's method, and our own script averages over energy, so counts and shares are approximate.", "A shell's centre is the mean energy of the middle 80% of its filled states, over all its element's atoms, and its marks are the means around their 10% and 90% points. Its count includes its share of the bonds, so a formally empty shell has one too.", "What a shell has below the lowest energy that is counted, as in the 2s bands of N, O and F, is left out, so its count can be short.", "Energies are from the Fermi level, and states are counted down to −12 eV, or −17 for K 3p. A shell may have gaps between its marks, so its centre is a mean and needn't be a level. Weight in a distant band can pull a mark far out, and the centre too.", "The U lowers the filled states of the shell that it acts on and raises the empty ones, so these figures depend on its size.", "In reality the 5f states of Cm are much changed by spin–orbit coupling and by correlation, which are left out, so their figures are only a rough guide.", "Densities of states are of both spins, and are converged to about 5%, except beside narrow peaks and in dips. Those at the Fermi level are averaged over about 0.1 eV, so beside a steep edge they take in its tail.", "The empty d shell of K isn't projected on, though those of Ca, Sr and Ba are. So the other atoms' figures take in part of that weight, and can read up to about a fifth higher than they would beside one of those three.", "The rest of the states lies in shells that aren't named, such as most elements' outer s, or in no orbital, as between the atoms. Most metals' empty p shells aren't projected on, so their neighbours' counts and shares take in part of that weight.", "The d shell of Cm is wide enough to take in part of the neighbours' states, so its weight in the filled states and at the Fermi level can be too high.", "The remaining notes are on the crystal's structure and ground state.", "Nearly all the compounds of Cm from which the hull is built are copies of like elements' compounds, so a missing competing phase is likelier than usual.", "r²SCAN+U can choose the wrong magnetic order, or give one to a crystal that really has none."], "caution": "The crystal's structure or ground state is in some doubt; see the notes after the results.", "structure": {"cell": {"a": 7.832, "b": 15.354, "c": 3.833}, "sites": [["K", "4e", 0.25, 0.25, 0], ["Fe", "4j", 0, 0.1294, 0.5], ["Fe", "4j", 0, 0.3714, 0.5], ["Cm", "4g", 0.2674, 0, 0], ["O", "2c", 0.5, 0, 0.5], ["O", "4i", 0, 0.0927, 0], ["O", "4i", 0, 0.3867, 0], ["O", "4j", 0, 0.2503, 0.5], ["O", "8q", 0.2366, 0.1017, 0.5]], "relaxed_in": "r²SCAN+U (U = 2.5 eV on Fe)", "starting_structure": "a guess, made by putting other elements into another crystal's structure, with its cell estimated from like compounds, by learned potentials and a fit to DFT's volumes"}, "values": {"filled_shells": {"K 3p": {"electrons_per_atom": 5.9, "centre_eV": -12.27, "lower_mark_eV": -12.4, "upper_mark_eV": -12.2}, "Fe 3d": {"electrons_per_atom": 5.7, "centre_eV": -6.05, "lower_mark_eV": -7.5, "upper_mark_eV": -2.2}, "Cm 6d": {"electrons_per_atom": 1.2, "centre_eV": -3.59, "lower_mark_eV": -6.0, "upper_mark_eV": -1.6}, "Cm 5f": {"electrons_per_atom": 7.1, "centre_eV": -1.5, "lower_mark_eV": -2.7, "upper_mark_eV": -0.7}, "O 2p": {"electrons_per_atom": 5.0, "centre_eV": -3.0, "lower_mark_eV": -5.8, "upper_mark_eV": -1.2}}, "states_at_the_fermi_level_per_eV_per_atom": 0.15, "mean_states_per_eV_per_atom_in_ranges_from_the_fermi_level": {"−1.5 to 0 eV": 0.63, "−0.3 to 0 eV": 0.17, "0 to 0.3 eV": 0.14, "0 to 1.5 eV": 0.078}, "shares_at_the_fermi_level_percent": {"O 2p": 64, "Cm 5f": 18, "Fe 3d": 14, "Cm 6d": 1, "the rest": 3}, "states_at_the_fermi_level_per_eV_per_atom_of_its_element": {"Fe 3d": 0.097, "Cm 6d": 0.012, "Cm 5f": 0.26, "O 2p": 0.16}}, "ground_state": {"method": "r²SCAN+U", "program": "our DFT code", "energy_above_hull_meV_per_atom": 29, "magnetic_order": "antiferromagnetic", "kind_of_order_is_decided_in_this_method": false}, "notes_on_the_results": {"notes": ["Within 1.5 eV of the Fermi level the density of states, per eV and atom and averaged over about 0.1 eV, is highest (1.58) at −1.45 eV. It stays above half of that from −2.73 to −1.07 eV, which reaches beyond those 1.5 eV. Unaveraged, it is under 0.002, as in a gap or a very light band, from about +1.02 to +1.27 eV.", "The remaining notes are on the crystal's structure and ground state.", "The magnetic order is undecided, since the lowest states are too close to rank with confidence.", "The electrons with a U may settle in several states, and this is the lowest that a search found in this cell.", "The crystal comes out as a metal with its U, which suits insulators: a U favours moments, and an order of charges or orbitals that would open a gap can be missed."]}, "run_times": {"this_property": ["Our DFT code, r²SCAN+U single point with density of states (38 atoms, 135 k-points, 765-point k-mesh for the density of states, spin-polarised): 4.5 min on 16 vCPUs (Intel Xeon)."]}}